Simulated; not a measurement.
{"formula": "BiPaMoO6", "space_group": "P-31c", "property": "band gap", "method": {"name": "HSE06, without phonons or spin–orbit coupling", "program": "dft", "known_error": "In our one test on a magnet of a 4d or 5d metal HSE06's gap was about 2 eV wider than the measured one, and in 44 magnetic insulators of 3d metals it missed by 0.7 eV on average."}, "notes": ["Spin–orbit coupling, which is left out, may narrow this gap, as it does those of UO₃'s forms by 0.4 to 1.0 eV (Wei et al., 2025).", "Without it, HSE06's gaps for four of those are 0.3 to 1.3 eV wider than the measured ones.", "HSE06's band edges were sought on its k-mesh, at points where the ground state's bands lie at or near their edges, and where its own levels pointed to a narrower gap. So a place that symmetry doesn't fix is usually taken from those bands, and is only rough.", "HSE06 with spin–orbit coupling isn't set up here for magnets.", "Coordinates of k are in the reciprocal axes of the conventional cell.", "The remaining notes are on the crystal's structure and ground state.", "Few compounds of Pa have been made, so a missing competing phase is likelier than usual.", "The ground state's two gaps alone don't show whether spin–orbit coupling has inverted the bands.", "r²SCAN can choose the wrong magnetic order, or give one to a crystal that really has none."], "caution": "Some of these results are doubtful; see the notes after them.", "values": {"band_gap_eV": 1.58, "gap_type": "indirect, but nearly direct", "valence_top_at": "near k = (0.67, −0.33, 0.06)", "conduction_bottom_at": "M", "least_direct_gap_eV": 1.61, "least_direct_gap_at": "M", "band_gap_with_spin_orbit_eV": null}, "structure": {"cell": {"a": 5.562, "c": 9.816}, "sites": [["Bi", "2b", 0, 0, 0], ["Pa", "2c", "1/3", "2/3", 0.25], ["Mo", "2d", "2/3", "1/3", 0.25], ["O", "12i", 0.0214, 0.3658, 0.6374]], "relaxed_in": "r²SCAN", "starting_structure": "a calculated one from the Alexandria database"}, "ground_state": {"method": "r²SCAN", "program": "dft", "energy_above_hull_meV_per_atom": 174, "band_gap_eV": 0.32, "band_gap_with_spin_orbit_eV": 0.17, "magnetic_order": "antiferromagnetic"}, "notes_on_the_results": {"notes": ["HSE06 can hold up moments and open a false gap in a compound of a 4d or 5d metal that is really a metal, as many ruthenates and molybdates are."]}, "run_times": {"this_property": ["HSE06 single point with band energies (18 atoms, 48 k-points, bands at 6 k-points, spin-polarised): 5.8 min on 16 vCPUs (Intel Xeon)."]}}